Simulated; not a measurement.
{"material": "amorphous Y₇₆Al₁₆Si₈ oxide", "family": "amorphous high-κ oxides", "design": {"base": "Y", "second": "Al", "second_percent": 16, "third": "Si", "third_percent": 8, "fourth": null, "fourth_percent": 0, "nitrogen": 0}, "nominal_atomic_percent": {"Al": 6.3, "O": 60.63, "Si": 3.15, "Y": 29.92}, "method": "One cell of this glass, which learned potentials quenched from the melt and DFT then relaxed. One cell's values scatter about the glass's. Springs kept the hot anions from pairing. So fast a quench leaves more disorder than a real glass has, and the composition may really crystallise or unmix. VASP then calculated the cells in r²SCAN+rVV10 at one k-point, without spin. A cell counts as relaxed if no force is over 0.15 eV/Å. A learned potential proposes how the ions follow a strain or a field, and directions in which it slides are pinned. That can leave one cell's modulus a fifth too high. The moduli are Voigt's averages, an upper bound. Neighbours are counted within 1.32 times the cation's usual distance to its three nearest anions, and their means are over the cations. The mean bond length averages each kind of bond's median. The formation energy is from the elements' crystals and molecules, whose runs had their own cutoff and k-meshes, with no correction. The electrons' responses are plain r²SCAN's. The spectrum is of independent electrons on a finer mesh, with the empty bands raised by HSE06's shift. Tauc's line is fitted where α is 30,000 to 200,000 per cm, and no gap is given where it ends well below the cells' lowest transitions. The index is at 633 nm, from ε∞ in a finite field, with that spectrum's dispersion.", "check_against_measurements": {"summary": "Against measurements on dense films and bulk glasses of oxides and oxynitrides, this method's mean error, and its root-mean-square error in a change, were: density 1% low and 5% (45 cases); Young's modulus 18% low and 21% (29 cases); index 1% high and 3% (34 cases); dielectric constant κ 3% low and 37% (76 cases); Tauc gap 13% low and 23% (31 cases, and 1 with no value). Over amorphous materials of all sorts, they were 1% high and 2% for 50 bond lengths, and 1% high and 13% for 53 coordination numbers. No formation energy or thermal conductivity was compared.", "properties": {"density": {"bar": "met", "least_change_taken_as_resolved": "12%"}, "Young's modulus": {"bar": "missed, with an error in a change of 21% (23% among films), against a bar of 11% and 64% for predicting no change", "least_change_taken_as_resolved": "26%"}, "refractive index": {"bar": "missed, with an error in a change of 4.1% among films, against a bar of 3.5% and 19% for predicting no change", "least_change_taken_as_resolved": "7%"}, "dielectric constant κ": {"bar": "missed, with an error in a change of 37% (45% among films), against a bar of 15% and 90% for predicting no change", "least_change_taken_as_resolved": "57%"}, "Tauc gap": {"bar": "missed, with an error in a change of 23%, against a bar of 9% and 39% for predicting no change", "least_change_taken_as_resolved": "26%"}, "mean bond length": {"bar": "missed, with an error in a change of 2.7% among films, against a bar of 2% and 22% for predicting no change", "least_change_taken_as_resolved": "4%"}, "mean coordination number": {"bar": "missed, with an error in a change of 13% (15% among films), against a bar of 10% and 69% for predicting no change", "least_change_taken_as_resolved": "17%"}}}, "atoms_in_the_cell": {"Al": 6, "O": 60, "Si": 3, "Y": 30}, "density_g_per_cm3": 4.851, "youngs_modulus_gpa": 104.266, "mean_coordination": 6.0, "mean_bond_length_angstrom": 2.222, "formation_energy_ev_per_atom": -3.688, "bulk_modulus_gpa": 95.937, "shear_modulus_gpa": 39.529, "failures": [], "structure_from_the_learned_potential": {"cubic_cell_side_angstrom": 10.987, "positions_angstrom": {"Al": [[5.273, 9.69, 5.329], [7.116, 6.005, 1.347], [0.049, 4.334, 1.46], [10.091, 7.331, 0.707], [2.482, 9.356, 4.782], [7.2, 10.872, 7.271]], "O": [[4.243, 0.438, 9.246], [1.596, 10.565, 8.128], [9.951, 7.197, 9.963], [0.392, 2.272, 6.818], [8.715, 1.757, 10.419], [5.418, 10.498, 1.177], [0.271, 2.214, 9.606], [9.928, 3.851, 0.225], [1.341, 5.259, 4.626], [10.855, 7.498, 3.832], [6.059, 2.629, 0.244], [1.711, 2.58, 4.294], [2.809, 7.671, 4.573], [9.317, 3.802, 8.702], [10.093, 9.97, 9.255], [7.21, 7.292, 3.737], [4.609, 2.879, 3.626], [8.572, 3.108, 5.189], [7.373, 4.765, 2.59], [3.547, 5.307, 2.795], [0.152, 6.079, 1.387], [10.08, 4.035, 2.92], [8.561, 9.76, 3.699], [10.641, 8.913, 1.217], [9.246, 6.06, 5.635], [5.202, 5.465, 5.04], [7.57, 6.78, 7.799], [0.387, 5.15, 7.114], [9.798, 1.187, 2.057], [6.06, 3.528, 6.502], [3.367, 1.281, 1.737], [8.714, 0.847, 6.743], [6.321, 9.786, 8.607], [6.378, 0.004, 5.673], [2.158, 6.229, 9.64], [2.08, 10.347, 3.349], [8.357, 9.471, 7.089], [3.096, 2.592, 6.666], [5.969, 4.121, 8.908], [7.9, 9.843, 0.101], [4.714, 4.877, 0.132], [3.06, 2.888, 9.53], [6.661, 1.317, 8.257], [10.532, 7.954, 7.5], [10.773, 0.641, 4.57], [5.195, 9.517, 3.585], [2.338, 7.79, 7.559], [3.137, 7.887, 1.806], [8.521, 7.078, 1.445], [2.998, 9.004, 10.211], [1.51, 3.443, 1.47], [1.194, 0.106, 0.613], [0.886, 9.449, 5.549], [7.087, 1.782, 3.068], [4.512, 7.075, 8.761], [5.621, 8.124, 6.02], [3.637, 10.224, 5.847], [5.827, 7.2, 1.362], [3.318, 5.252, 7.319], [7.335, 4.95, 10.959]], "Si": [[6.02, 4.118, 10.511], [9.826, 2.863, 9.926], [3.018, 6.51, 8.298]], "Y": [[5.658, 5.745, 7.216], [0.791, 7.074, 5.899], [1.797, 1.031, 5.823], [7.11, 9.017, 2.107], [3.978, 6.974, 0.051], [4.007, 9.468, 8.248], [9.612, 5.952, 8.06], [1.077, 1.48, 2.516], [10.738, 9.603, 3.432], [10.819, 3.691, 5.186], [7.95, 2.794, 7.314], [5.125, 0.813, 2.991], [1.559, 3.633, 8.129], [4.703, 2.423, 8.1], [1.759, 6.563, 2.872], [9.936, 10.873, 0.249], [6.295, 0.374, 10.322], [3.103, 9.995, 1.283], [0.872, 8.497, 9.251], [4.889, 7.096, 3.644], [9.173, 6.06, 3.462], [3.263, 4.164, 4.928], [6.506, 3.724, 4.361], [8.605, 0.892, 4.457], [8.287, 2.852, 1.536], [7.849, 7.858, 5.757], [8.225, 8.651, 9.144], [3.679, 3.474, 1.516], [2.125, 0.933, 9.817], [10.428, 10.403, 7.12]]}}, "structure_relaxed_by_dft": {"cubic_cell_side_angstrom": 10.986, "positions_angstrom": {"Al": [[5.275, 9.68, 5.334], [7.118, 6.008, 1.333], [0.042, 4.333, 1.457], [10.083, 7.332, 0.712], [2.486, 9.352, 4.793], [7.198, 10.874, 7.274]], "O": [[4.243, 0.445, 9.246], [1.616, 10.56, 8.141], [9.958, 7.204, 9.966], [0.383, 2.258, 6.809], [8.711, 1.746, 10.413], [5.422, 10.494, 1.186], [0.273, 2.198, 9.602], [9.929, 3.834, 0.226], [1.332, 5.253, 4.629], [10.843, 7.504, 3.84], [6.065, 2.638, 0.224], [1.716, 2.582, 4.288], [2.803, 7.668, 4.572], [9.328, 3.793, 8.689], [10.101, 9.968, 9.259], [7.213, 7.28, 3.742], [4.601, 2.877, 3.603], [8.56, 3.106, 5.179], [7.37, 4.759, 2.569], [3.547, 5.31, 2.789], [0.136, 6.076, 1.396], [10.079, 4.016, 2.917], [8.568, 9.738, 3.735], [10.638, 8.909, 1.226], [9.25, 6.034, 5.633], [5.202, 5.458, 5.032], [7.579, 6.783, 7.793], [0.399, 5.157, 7.125], [9.782, 1.167, 2.068], [6.036, 3.511, 6.483], [3.366, 1.282, 1.697], [8.709, 0.857, 6.746], [6.323, 9.79, 8.606], [6.377, 10.981, 5.677], [2.147, 6.247, 9.646], [2.107, 10.367, 3.371], [8.361, 9.48, 7.098], [3.086, 2.586, 6.665], [5.976, 4.127, 8.885], [7.901, 9.834, 0.104], [4.724, 4.89, 0.126], [3.063, 2.899, 9.534], [6.658, 1.321, 8.255], [10.518, 7.961, 7.498], [10.771, 0.652, 4.567], [5.195, 9.507, 3.59], [2.337, 7.796, 7.558], [3.123, 7.882, 1.811], [8.516, 7.088, 1.448], [2.999, 9.013, 10.221], [1.507, 3.446, 1.466], [1.182, 0.099, 0.63], [0.892, 9.465, 5.552], [7.076, 1.768, 3.065], [4.512, 7.08, 8.76], [5.629, 8.116, 6.025], [3.643, 10.211, 5.861], [5.829, 7.209, 1.36], [3.317, 5.247, 7.324], [7.344, 4.969, 10.935]], "Si": [[6.029, 4.13, 10.493], [9.824, 2.852, 9.919], [3.016, 6.511, 8.3]], "Y": [[5.657, 5.757, 7.203], [0.793, 7.075, 5.899], [1.803, 1.024, 5.806], [7.111, 9.019, 2.114], [3.974, 6.98, 0.055], [3.995, 9.478, 8.243], [9.618, 5.954, 8.066], [1.072, 1.492, 2.512], [10.738, 9.611, 3.431], [10.804, 3.68, 5.188], [7.933, 2.807, 7.308], [5.114, 0.81, 2.991], [1.553, 3.621, 8.121], [4.697, 2.423, 8.098], [1.748, 6.556, 2.877], [9.931, 10.867, 0.25], [6.295, 0.372, 10.318], [3.104, 9.99, 1.295], [0.876, 8.497, 9.255], [4.885, 7.089, 3.636], [9.168, 6.05, 3.463], [3.262, 4.155, 4.919], [6.499, 3.721, 4.35], [8.602, 0.89, 4.461], [8.283, 2.843, 1.539], [7.871, 7.869, 5.751], [8.233, 8.647, 9.143], [3.683, 3.474, 1.496], [2.14, 0.936, 9.843], [10.433, 10.423, 7.129]]}}, "run_times": ["melt and quench on the learned potential PET-MAD-S 1.6 (with VASP's single points, to correct its pressure), 6 runs (99 to 102 atoms): 6,520 to 7,647 s each on 4 vCPUs (AMD EPYC).", "r²SCAN+rVV10 relaxation in VASP, 6 runs (99 to 102 atoms): 320 to 2,005 s each on 16 vCPUs (AMD EPYC).", "r²SCAN response to a field in VASP, 4 runs (99 atoms): 2,064 to 2,628 s each on 16 vCPUs (AMD EPYC).", "r²SCAN+rVV10 force constants in VASP, 4 runs (99 atoms): 534 to 744 s each on 16 vCPUs (AMD EPYC).", "r²SCAN+rVV10 elastic constants in VASP, 6 runs (99 to 102 atoms): 775 to 1,832 s each on 16 vCPUs (AMD EPYC).", "HSE06 levels in VASP, 4 runs (99 atoms): 377 to 433 s each on 16 vCPUs (AMD EPYC).", "r²SCAN optical spectrum in VASP, 4 runs (99 atoms): 606 to 1,075 s each on 16 vCPUs (AMD EPYC, Intel Xeon)."]}